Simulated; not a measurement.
{"formula": "LaNiIr", "space_group": "C2/m", "property": "optical response and colour of a metal", "method": {"name": "r²SCAN", "program": "dft", "known_error": "In our tests on 21 metals, its reflectance near 633 nm missed the measured one by 4 percentage points in the median, but by 19 to 28 in copper, TiN and AuAl₂, and in an earlier test by 38 in VN."}, "notes": ["The spectrum is that of independent particles, without local fields or spin–orbit coupling. The free electrons' damping isn't calculated, but taken as 0.1 eV. The transitions between bands are smeared by 0.1 eV, and their lifetimes, which would smooth peaks and dips, are left out.", "A reflectance is a flat surface's at normal incidence, and the colour is that of its mirror reflection in daylight. They and ε are means over polarisations. The film is free-standing and has that mean ε, and the sunlight is AM1.5G. The sphere is far smaller than the wavelength, and a value for a range is a mean over photon energy.", "r²SCAN misplaces the f levels of La, so the transitions from or to them are unreliable.", "The lowest plasmon is taken as the first energy at which ε₁ rises through zero with an ε₂ under 2, or under 5 if that zero is sharp. The strongest peak of energy loss can lie far higher. Over 8 eV ε₁ often grazes zero, so the plasmon can be many eV wide, and another zero could have counted. Its energy hasn't been tested against measurement."], "structure": {"cell": {"a": 9.761, "b": 4.251, "c": 5.496, "beta": 97.65}, "sites": [["La", "4i", 0.3002, 0, 0.2616], ["Ni", "4i", 0.4347, 0, 0.7759], ["Ir", "2a", 0, 0, 0], ["Ir", "2c", 0, 0, 0.5]], "relaxed_in": "r²SCAN", "starting_structure": "a calculated one from the Alexandria database"}, "values": {"unscreened_plasma_energy_of_free_electrons_eV": 2.9, "least_unscreened_plasma_energy_over_polarisations_eV": 2.02, "polarisation_of_plasmon_and_onset": "in the direction in which the crystal conducts best", "lowest_plasmon_eV": 11.54, "interband_onset_eV": null, "reflectance_percent": {"450 nm": 55, "550 nm": 58, "633 nm": 58, "650 nm": 58}, "permittivity_at_633_nm": {"ε1": 4.1, "ε2": 26}, "interband_ε2": {"0.5 eV": 67, "0.75 eV": 45, "1 eV": 40, "1.25 eV": 31, "1.5 eV": 28, "2 eV": 26, "3 eV": 17, "5 eV": 9.7}, "colour_CIELAB": {"L*": 80, "a*": 0, "b*": 2, "C*": 2}, "sunlight_absorbed_by_an_opaque_piece_percent": 41, "daylight_through_a_10_nm_film_percent": 18, "width_of_hyperbolic_range_eV": 0.0, "absorption_of_a_small_sphere_in_water_um2_per_um3": {"400 to 700 nm": 12, "700 to 1350 nm": 3.7}, "mean_interband_ε2_from_800_to_2500_nm": 41}, "ground_state": {"method": "r²SCAN", "program": "dft", "energy_above_hull_meV_per_atom": 80, "magnetic_order": "none"}, "notes_on_the_results": {"notes": ["The free electrons' plasma energy is 2.90 eV (3.4 at 8° from c, 3.1 along b and 2.0 nearly perpendicular to the bc plane). The plasmon is given for light polarised in the direction in which the crystal conducts best. That polarisation's ε₁ first rises through zero at 0.85 eV, but with an ε₂ of 49 that is too damped to count as a plasmon. The lowest zero that is sharp, or has little loss, is the plasmon at 11.54 eV.", "For light polarised in the direction in which the crystal conducts best, the ε₂ of the transitions between bands is already over 1 at 0.3 eV, the lowest energy that is looked at, so no onset is given. A clear window, in which it stays under 1 just above the plasmon, is looked for only where the plasmon lies under 5 eV.", "At 633 nm, by axis, ε is −5.0 + 28i along c, −2.3 + 23i along b and 20 + 28i perpendicular to the bc plane. Depending on the polarisation, the reflectance runs from 54 to 62%, a contrast of 7 points by the unrounded values.", "The absorption of a small sphere of it in water has no strong, clear peak between 0.5 and 5 eV, but rises to 57 μm² per μm³ by 5 eV. The sphere's plasmon needs ε₁ near −3.5 and a small ε₂.", "From 0.3 eV, the lowest energy that is looked at, to 3.39 eV, ε₁ is negative for one polarisation and positive for another. But to count as hyperbolic it has to be larger in size than ε₂ in both, and no such range is 0.05 eV wide. Within that stretch it comes nearest at 1.12 eV, where ε is −14 + 42i along b and 27 + 22i nearly perpendicular to the bc plane.", "The remaining notes are on the crystal's structure and ground state.", "Another structure of this formula, one from Alexandria in space group Imma, lies 74 meV per atom below the crystal."]}, "run_times": {"this_property": ["r²SCAN single point with independent-particle optics (6 atoms, 560 k-points, 280-point k-mesh for the optics, 125 bands, k·p interpolation between the k-points): 2.8 min on 4 vCPUs (Intel Xeon)."]}}